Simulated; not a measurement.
{"formula": "PbTe", "space_group": "Fm-3m", "property": "relaxed structure and ground state", "method": {"name": "r²SCAN+D3", "program": "dft", "in_general": "The crystal is relaxed with density functional theory in a plane-wave PAW code, using r²SCAN+D3, with spin. That is r²SCAN, a meta-GGA functional, with the D3(BJ) correction for dispersion forces. DFT starts from a learned potential's guess (PET-MAD or PET-OMat) where that lies near the starting structure, and from the starting structure too where the guess goes far. A few collinear magnetic orders are tried wherever a moment survives, and the relaxation keeps the starting symmetry unless such an order lowers it. All this is at 0 K, for perfectly ordered crystals, without zero-point energy, spin–orbit coupling or a Hubbard U. D3 adds an attraction between pairs of atoms, whose strength goes by their elements and their numbers of neighbours. It is used with Becke–Johnson damping and without its three-body term. D4 has one, but its pair terms differ too, since they depend on charges and have other fitted numbers. In the binding between layers, chains or molecules, that difference outweighed the triples in about half of 38 crystals that we compared. For some elements the pairs' strength can change abruptly with the number of neighbours, which put steps of up to 75 meV per atom in the energies of their measured crystals as we scaled the cells. Such steps turned up with Cr, Mn, Fe, Co, Ni, Ge, Mo, Tc, Ru, Pd, In, Sn, W, Re, Tl and Pb, though seldom with some of them.", "caveats": ["Spin–orbit coupling, which is left out, may narrow or close this gap. In our tests on 186 insulators with lead, pooled over methods from PBE and r²SCAN to hybrids and G₀W₀, it took 0.3 eV off the gap in the median, and up to 1.4."]}, "notes": ["The dispersion term of r²SCAN+D3 can change abruptly with an atom's number of neighbours. As we scaled measured crystals' cells, this put steps of up to 6 meV per atom in the energies of some with Pb. We didn't check this crystal or its elements' references for such a step. One could make its cell and energy wrong."], "structure": {"cell": {"a": 6.493}, "sites": [["Pb", "4a", 0, 0, 0], ["Te", "4b", 0.5, 0.5, 0.5]], "relaxed_in": "r²SCAN+D3", "starting_structure": "a measured one from the Crystallography Open Database", "before_relaxation": {"space_group": "Fm-3m", "cell": {"a": 6.454}, "sites": [["Pb", "4a", 0, 0, 0], ["Te", "4b", 0.5, 0.5, 0.5]]}}, "values": {"volume_Å3_per_atom": 34.22, "density_g_per_cm3": 8.12, "formation_energy_eV_per_atom": -0.495, "band_gap_eV": 1.05, "least_direct_gap_eV": 1.05, "magnetic_order": "none"}, "measured": ["Measured at 298 K: a = 6.454 Å (Noda et al., Acta Crystallographica C, 1987; COD 9011358). The relaxed volume is 1.8% larger."], "notes_on_the_results": {"notes": ["Relaxed PbTe: space group Fm-3m, 2 atoms in the primitive cell, 34.22 Å³ per atom, 8.12 g/cm³", "Neighbours: Pb has 6 Te at 3.25 Å [PbTe₆ octahedron]. Te has 6 Pb at 3.25 Å.", "Formation energy: −0.495 eV per atom, from fcc Pb (space group Fm-3m) and trigonal Te (space group P3_121).", "Magnetism: no moments survive from a start with parallel spins.", "Band gap (r²SCAN+D3): 1.05 eV, direct, at L. Spin–orbit coupling, which is left out, may narrow or close this gap. In our tests on 186 insulators with lead, pooled over methods from PBE and r²SCAN to hybrids and G₀W₀, it took 0.3 eV off the gap in the median, and up to 1.4."]}, "run_times": {"this_calculation": ["r²SCAN+D3 single point, 2 runs (2 atoms): 2 s (8×8×8 k-mesh) and 3 s (5×5×5 k-mesh, spin-polarised) on 4 vCPUs (Intel Xeon).", "r²SCAN+D3 relaxation (2 atoms, 5×5×5 k-mesh, 5 steps): 4 s on 4 vCPUs (Intel Xeon).", "r²SCAN+D3 single point with band energies, 2 runs (2 atoms, 5×5×5 k-mesh): 4 s (bands at 13 k-points) and 5 s (bands at 47 k-points) on 4 vCPUs (Intel Xeon).", "s-dftd3, D3 dispersion energies at several volumes (2 atoms): 1 s on 4 vCPUs (AMD EPYC).", "Together these used 76 vCPU-seconds."]}}